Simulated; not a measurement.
{"formula": "Ho2Ru2O7", "space_group": "Fd-3m", "property": "magnetic ground state among collinear orders", "method": {"name": "r²SCAN", "program": "our DFT code", "known_error": "On insulators without a U in our tests, it told rightly whether a magnet has a net moment or is an antiferromagnet in 124 of 135, missed measured ordered moments by 0.4 μB on average, and gave an order to 9 of 22 that really have none. Its competing phases and elements may have used one too. Put on one zero, their energies agreed within 0.13 meV per atom in nine of ten, but about one magnetic run in fifty ended in another state."}, "notes": ["The moments are spins alone, and a site's is that within a sphere whose radius is about 0.4 of its atom's shortest bond. That holds only a third to three quarters of a 4d or 5d ion's spin.", "A label such as O2 counts that element's sites, in the structure's order.", "Ho is calculated as trivalent, with its 4f electrons held in the core, so their moment and levels are left out. Its PAW file is pslibrary's, regenerated with an added f projector that was set by agreement with VASP."], "caution": "Some of these results are doubtful; see the notes after them.", "structure": {"origin_choice": 2, "cell": {"a": 10.108}, "sites": [["Ho", "16c", 0, 0, 0], ["Ru", "16d", 0.5, 0.5, 0.5], ["O", "8a", 0.125, 0.125, 0.125], ["O", "48f", 0.4125, 0.125, 0.125]], "relaxed_in": "r²SCAN", "starting_structure": "a measured one from the Crystallography Open Database"}, "values": {"magnetic_order_without_4f_moments": "antiferromagnetic", "kind_of_order_is_decided_in_this_method": false, "net_moment_without_4f_moments_μB_per_formula_unit": 0.0, "site_moments_without_4f_moments_μB": {"Ru": [1.17, -1.17], "O2": [0.08, -0.08, 0.0]}, "list_of_orders": [{"order": "spins opposed in 2/3 of the Ru–Ru pairs at 3.58 Å and 2/3 at 6.19 Å", "energy_meV_per_magnetic_atom": -71}, {"order": "the ground state's order (spins opposed in 2/3 of the Ru–Ru pairs at 3.58 Å and 1/3 at 6.19 Å)", "energy_meV_per_magnetic_atom": -70}, {"order": "spins opposed in half of the Ru–Ru pairs at 3.58 Å and half at 6.19 Å", "energy_meV_per_magnetic_atom": -53}, {"order": "spins opposed in 1/3 of the Ru–Ru pairs at 3.58 Å and 2/3 at 6.19 Å", "energy_meV_per_magnetic_atom": -36}, {"order": "parallel spins", "energy_meV_per_magnetic_atom": 0}]}, "measured": ["The measured magnetic order of its Ho atoms is ferromagnetic, with the Ru moments ordered antiferromagnetically, at 0.3 K, by neutron diffraction, on a powder (Museur et al., arXiv:2411.10078, 2024). The calculation holds the 4f electrons of Ho in the core, and so leaves out their moments.", "The measured magnetic order of its Ru atoms is antiferromagnetic, with the Ho moments ordering ferromagnetically below 1.55 K, at 31 K, by neutron diffraction, on a powder (Museur et al., arXiv:2411.10078, 2024).", "The measured ordered moment of its Ru atoms is 1.2 ± 0.2 μB, with the Ho moments not yet ordered, at 20 K, by neutron diffraction, on a powder (Wiebe et al., arXiv:cond-mat/0404235, 2004).", "A real order can be non-collinear, or repeat over a longer distance than any of the few arrangements that are calculated.", "An ordered moment that is measured by neutrons includes the orbital part, and in an antiferromagnet is lowered by zero-point fluctuations of the spins, while a calculated one is the spin within a sphere."], "ground_state": {"method": "r²SCAN", "program": "our DFT code", "energy_above_hull_meV_per_atom": 0}, "notes_on_the_results": {"notes": ["By their coarse meshes of k-points, the list's energies can be several meV off.", "The magnetic order is undecided, since the states that were compared may fill their orbitals differently. The values are for the one that ends lowest. Spins are opposed in 2/3 of the Ru–Ru pairs at 3.57 Å.", "This is the lowest state found from six collinear starts. The list's distances and energies, per Ru, are from rougher runs with fewer k-points, on the structure relaxed from parallel spins. With the two compared states relaxed and with the full k-points, this state lies 75 meV per Ru below parallel spins. The order that is lowest in the list has no final run to set against this one, so the pattern of the opposed spins is in doubt. The list leaves out the state without moments, which lies at +380.", "This order drops a symmetry axis through the Ru ions, whose partly filled d level can then take a filling of its orbitals that parallel spins may have missed. So its difference from parallel spins may not be a coupling of the spins, and the order is in doubt.", "In its magnetic order, a distortion shifts atoms by up to 0.02 Å, which is averaged out in the structure that is given.", "Without a U, the gap in r²SCAN of a compound with moments on an open d shell can be several times too narrow.", "The ground state leaves out spin–orbit coupling, which is strong on Ru, and can change or remove the moments, and with them the order and any gap."]}}